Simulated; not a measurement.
{"material": "amorphous Sb₃₃Ge₃₂Te₃₅", "nominal_atomic_percent": {"Ge": 32.0, "Sb": 33.0, "Te": 35.0}, "how_its_cells_were_made": "A learned potential (a NEP) cooled 6 melts of about 100 atoms (starting temperature 1200 K) at 0.7 K/ps, under 0.3 GPa, and another, PET-MAD, annealed them. VASP, in r²SCAN+rVV10 without spin, then relaxed each glass's atoms and volume at 0 K. The melts were cooled under a load, which was chosen to bring six trial glasses near their measured densities. So fast a quench leaves more disorder than a real glass has, and the composition may really crystallise or unmix.", "cell": "Number 1 of 6. One cell's values scatter about the glass's.", "atoms_in_the_cell": {"Ge": 31, "Sb": 32, "Te": 34}, "structure": {"method": "A learned potential's quench, last relaxed in r²SCAN+rVV10 by our DFT code.", "cubic_cell_side_angstrom": 14.41, "positions_angstrom": {"Ge": [[10.9, 12.34, 9.52], [0.07, 3.57, 4.96], [9.01, 9.88, 6.71], [6.73, 12.93, 11.8], [1.78, 5.29, 5.25], [12.13, 1.88, 14.31], [0.58, 8.31, 14.26], [12.3, 5.44, 12.88], [1.19, 7.35, 4.03], [8.64, 4.12, 13.07], [6.72, 4.81, 1.72], [2.51, 11.33, 11.34], [4.23, 8.33, 6.47], [7.54, 8.93, 8.79], [13.79, 5.87, 10.81], [12.17, 8.92, 8.85], [5.19, 6.36, 3.22], [4.85, 4.57, 0.06], [11.81, 6.07, 6.28], [4.84, 6.11, 7.42], [1.35, 14.23, 5.1], [9.15, 4.94, 0.92], [1.41, 3.23, 13.31], [13.61, 9.86, 10.63], [11.17, 10.83, 7.56], [12.55, 4.94, 4.24], [7.56, 4.93, 11.04], [2.1, 9.22, 5.51], [9.16, 5.31, 9.12], [10.41, 2.88, 1.51], [10.09, 7.78, 5.58]], "Sb": [[13.67, 7.81, 6.91], [13.54, 0.05, 7.11], [8.47, 11.41, 10.28], [4.53, 7.16, 13.51], [7.4, 1.85, 13.58], [8.57, 0.96, 1.67], [10.98, 2.78, 4.09], [4.26, 10.74, 0.27], [9.0, 11.24, 4.21], [0.67, 13.34, 9.28], [9.33, 0.51, 6.54], [5.29, 0.31, 7.49], [10.75, 6.94, 0.14], [13.34, 6.79, 2.43], [2.33, 1.1, 10.43], [6.01, 7.08, 11.0], [6.77, 2.63, 3.28], [5.8, 3.08, 10.26], [4.92, 12.25, 5.14], [1.67, 9.1, 9.95], [8.59, 4.16, 4.93], [10.15, 9.85, 1.91], [2.61, 0.44, 1.43], [12.89, 11.87, 5.74], [10.97, 13.33, 4.03], [8.58, 8.02, 12.92], [14.22, 2.98, 7.54], [12.03, 12.13, 1.54], [4.64, 2.46, 12.85], [3.2, 10.62, 3.49], [3.97, 5.29, 9.85], [13.06, 12.45, 11.17]], "Te": [[5.12, 10.07, 8.18], [3.09, 3.41, 1.7], [2.95, 2.18, 7.85], [10.3, 7.58, 10.18], [7.44, 6.49, 7.33], [6.74, 8.22, 0.67], [9.14, 10.76, 13.05], [1.59, 6.89, 12.17], [11.51, 4.06, 7.92], [8.43, 0.6, 11.34], [4.93, 10.28, 11.94], [11.06, 0.51, 8.83], [1.08, 5.82, 7.8], [4.86, 13.59, 0.06], [0.12, 1.51, 3.37], [12.03, 9.05, 4.02], [4.37, 4.59, 5.22], [7.77, 12.73, 7.37], [8.99, 6.64, 3.49], [10.77, 13.71, 14.02], [13.8, 4.34, 0.43], [6.78, 12.39, 2.98], [0.78, 0.62, 13.61], [1.0, 12.41, 3.13], [3.94, 0.39, 4.38], [4.6, 13.57, 10.01], [2.9, 7.11, 2.04], [12.77, 9.09, 13.0], [1.49, 10.89, 13.89], [14.37, 3.22, 10.94], [10.93, 3.18, 12.14], [1.4, 10.97, 7.45], [5.95, 8.57, 4.49], [7.35, 2.36, 7.45]]}}, "density": {"method": "The volume that VASP's r²SCAN+rVV10 gave after the learned potential's quench.", "known_error": "It was about 4% under the measured density in 32 chalcogenide glasses and films.", "g_per_cm3": 5.82}, "thermal_conductivity": {"method": "Calculated by the harmonic theory of Allen and Feldman, in r²SCAN+rVV10 without spin, by our plane-wave PAW DFT code. That relaxed the cell's atoms again at its volume, to 0.003 eV/Å, and found its force constants by perturbation theory, at 300 eV and Γ. They were interpolated to 4×4×4 wavevectors. The long-ranged forces of the Born charges are left out in this cell, where the filled and empty levels at that k-point, which may be a defect's, lie within 0.5 eV, and the levels there are smeared by 0.05 eV. A mode's diffusivity sums its couplings to the others by the heat flux, and we gave that sum's delta function a Gaussian's standard deviation of 0.33 meV, which is four spacings of the lower half of the modes. The modes have Bose–Einstein statistics, and the structure is frozen at every temperature. Anharmonicity, the long free paths of sound waves, any electrons' heat and a film's interfaces are left out.", "known_error": "It usually reads low, and it failed its check on changes. For about 35 chalcogenide glasses and films at room temperature, it gave a median of about 0.75 of the measured value, and 0.6 to 1.15 for eight in ten. Most bulk selenides read about 0.7, as did Ge₂Sb₂Te₅, the best-measured film, while one laboratory's films and two Te-rich glasses mostly read high. It followed the changes among bulk Ge–Ga–Se glasses, but among like tellurides it did worse than assuming none. Other temperatures are unchecked, and many such glasses soften or crystallise below 600 K.", "at_300_k_w_per_m_k": 0.165, "along_x_y_and_z_at_300_k_w_per_m_k": [0.173, 0.159, 0.163], "by_temperature_w_per_m_k": {"100 K": 0.154, "150 K": 0.161, "200 K": 0.163, "250 K": 0.164, "300 K": 0.165, "400 K": 0.166, "500 K": 0.166, "600 K": 0.166}}, "run_times": ["r²SCAN+rVV10 relaxation, perturbation theory and Allen–Feldman sums in our DFT code (97 atoms): 906 s on 16 vCPUs (AMD EPYC)."]}